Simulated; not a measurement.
{"formula": "HfTa4W", "space_group": "C2/m", "property": "orbital make-up of the electronic states", "method": {"name": "r²SCAN, with Löwdin's projections of the states", "program": "our DFT code", "known_error": "In our tests on 61 crystals, our DFT code and VASP agreed within 0.05 eV on a centre and 1 point on a share nine times in ten, but another choice of orbitals often changes a share by 10 to 60% of itself, and typically moves a centre by 0.1 eV, or by 0.3 for an early metal's d and 0.7 for a metal's p."}, "notes": ["Our DFT code projects the states on free atoms' orbitals, made orthogonal by Löwdin's method, and our own script averages over energy, so counts and shares are approximate.", "A shell's centre is the mean energy of the middle 80% of its filled states, over all its element's atoms, and its marks are the means around their 10% and 90% points. Its count includes its share of the bonds, so a formally empty shell has one too.", "Energies are from the Fermi level, and states are counted down to −17 eV. A shell may have gaps between its marks, so its centre is a mean and needn't be a level. Weight in a distant band can pull a mark far out, and the centre too.", "Densities of states are of both spins, and are converged to about 5%, except beside narrow peaks and in dips. Those at the Fermi level are averaged over about 0.1 eV, so beside a steep edge they take in its tail.", "The rest of the states lies in shells that aren't named, such as most elements' outer s, or in no orbital, as between the atoms. Most metals' empty p shells aren't projected on, so their neighbours' counts and shares take in part of that weight.", "These states are calculated without spin–orbit coupling, which would split Hf 5d, Ta 5d and W 5d."], "structure": {"cell": {"a": 10.396, "b": 3.27, "c": 6.822, "beta": 109.2}, "sites": [["Hf", "2a", 0, 0, 0], ["Ta", "4i", 0.3291, 0, 0.1793], ["Ta", "4i", 0.3396, 0, 0.6515], ["W", "2c", 0, 0, 0.5]], "relaxed_in": "r²SCAN", "starting_structure": "a calculated one from the Alexandria database"}, "values": {"filled_shells": {"Hf 5d": {"electrons_per_atom": 3.1, "centre_eV": -1.73, "lower_mark_eV": -4.0, "upper_mark_eV": -0.3}, "Ta 5d": {"electrons_per_atom": 4.0, "centre_eV": -1.85, "lower_mark_eV": -3.9, "upper_mark_eV": -0.4}, "W 5d": {"electrons_per_atom": 5.0, "centre_eV": -2.03, "lower_mark_eV": -3.9, "upper_mark_eV": -0.6}}, "states_at_the_fermi_level_per_eV_per_atom": 1.17, "mean_states_per_eV_per_atom_in_ranges_from_the_fermi_level": {"−1.5 to 0 eV": 1.31, "−0.3 to 0 eV": 1.26, "0 to 0.3 eV": 1.08, "0 to 1.5 eV": 0.62}, "shares_at_the_fermi_level_percent": {"Ta 5d": 59, "Hf 5d": 16, "W 5d": 8, "the rest": 16}, "states_at_the_fermi_level_per_eV_per_atom_of_its_element": {"Hf 5d": 1.15, "Ta 5d": 1.05, "W 5d": 0.59}}, "ground_state": {"method": "r²SCAN", "program": "our DFT code", "energy_above_hull_meV_per_atom": 91, "magnetic_order": "none"}, "notes_on_the_results": {"notes": ["Within 1.5 eV of the Fermi level the density of states, per eV and atom and averaged over about 0.1 eV, is highest (1.49) at the lower end of that range. Within 1.5 eV of the Fermi level it is lowest (0.33) at +1.40 eV."]}, "run_times": {"this_property": ["Our DFT code, r²SCAN single point with density of states (6 atoms, 726 k-points, 4,410-point k-mesh for the density of states): 44 s on 16 vCPUs (AMD EPYC)."]}}